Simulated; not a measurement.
{"formula": "CaLaFeTaO6", "space_group": "Pc", "property": "phonon spectrum", "method": {"name": "harmonic phonons by finite displacements in r²SCAN+U", "program": "The DFT code for the forces and phonopy 4.13 for the interpolation, with our own scripts for the force constants and sums", "known_error": "In our tests of r²SCAN on magnetic insulators, mostly with a U, the highest optical frequency at Γ, without any longitudinal shift, was typically 1% from the measured one and at worst 35% (17 crystals), and the entropy, which lacks the spins' part, up to 22% too low (4)."}, "notes": ["The force constants are from frozen waves at 8 distinct wavevectors, on a superlattice that is at least 11 Å across.", "The LO–TO splitting is from Born charges and ε∞ found by perturbation theory with PBEsol+U, on the crystal as relaxed in PBEsol+U, with a U of 3.5 eV on Fe, so the longitudinal modes and the highest frequency are less sure than the rest.", "The sums over the modes are given whether or not the crystal survives to each temperature, and leave out anharmonicity, thermal expansion and the spins' part.", "An instability between the calculated wavevectors could be missed, as could a weak one to a uniform strain.", "The Debye temperature is that of a Debye spectrum with the same mean frequency, and can lie far from the usual one, which rests on the sound waves.", "The dispersion's lines are in the reciprocal axes of the conventional cell, and run from Γ up to the wave that doubles the primitive cell. A point with * is interpolated, which is least sure for the lowest branches, and can make a real mode imaginary. At ζ = 0 the longitudinal modes have their shift for that direction.", "Wavevectors q are in the reciprocal axes of the conventional cell.", "The values leave out spin–orbit coupling.", "The remaining notes are on the crystal's structure and ground state.", "In our tests on oxides, the gap in r²SCAN with a U missed measured ones by 0.5 eV on average, and was about as often too wide as too narrow.", "r²SCAN+U can choose the wrong magnetic order, or give one to a crystal that really has none."], "caution": "The crystal's structure or ground state is in some doubt; see the notes after the results.", "structure": {"cell": {"a": 5.588, "b": 5.774, "c": 9.545, "beta": 125.11}, "sites": [["Ca", "2a", 0, 0.1927, 0], ["La", "2a", 0.469, 0.3012, 0.4962], ["Fe", "2a", 0.2345, 0.2504, 0.7487], ["Ta", "2a", 0.7323, 0.2462, 0.2466], ["O", "2a", 0.0659, 0.0559, 0.2953], ["O", "2a", 0.3962, 0.4349, 0.1995], ["O", "2a", 0.4934, 0.0354, 0.6987], ["O", "2a", 0.5884, 0.2763, 0.0026], ["O", "2a", 0.8873, 0.2175, 0.4938], ["O", "2a", 0.9688, 0.4657, 0.7997]], "relaxed_in": "r²SCAN+U (U = 2.5 eV on Fe)", "starting_structure": "a calculated one from the Materials Project"}, "values": {"has_imaginary_modes": false, "highest_frequency_cm-1": 765, "optical_frequencies_at_gamma_cm-1": [76, 82, 103, 125, 129, 135, 136, 141, 144, 151, 156, 157, 160, 180, 190, 199, 206, 210, 219, 220, 223, 225, 230, 233, 249, 253, 259, 261, 280, 284, 290, 299, 306, 314, 328, 333, 358, 384, 387, 410, 424, 430, 430, 445, 480, 517, 525, 527, 541, 544, 545, 551, 564, 566, 678, 750, 765], "frequencies_at_zone_boundary_cm-1": {"q = (0, 0, 1/2)": [58, 58, 65, 65, 104, 104, 119, 119, 130, 130, 144, 144, 151, 151, 173, 173, 190, 190, 196, 196, 208, 208, 215, 215, 237, 237, 246, 246, 264, 264, 273, 273, 292, 292, 302, 302, 335, 335, 350, 350, 399, 399, 427, 427, 439, 439, 469, 469, 521, 521, 532, 532, 546, 546, 564, 564, 685, 685, 760, 760], "q = (0, 1/2, 0)": [64, 71, 73, 80, 92, 104, 107, 124, 127, 138, 139, 144, 150, 155, 163, 167, 173, 178, 190, 200, 206, 216, 224, 224, 238, 241, 243, 247, 253, 259, 273, 275, 304, 312, 314, 317, 317, 334, 353, 354, 394, 395, 399, 414, 443, 452, 463, 472, 509, 516, 527, 529, 546, 552, 583, 587, 665, 690, 757, 758], "q = (1/2, 1/2, 1/2)": [65, 65, 77, 77, 98, 98, 113, 113, 131, 131, 138, 138, 146, 146, 158, 158, 174, 174, 191, 191, 200, 200, 208, 208, 238, 238, 244, 244, 266, 266, 281, 281, 292, 292, 332, 332, 357, 357, 368, 368, 375, 375, 402, 402, 445, 445, 470, 470, 527, 527, 538, 538, 548, 548, 564, 564, 670, 670, 755, 755], "q = (0, 1/2, 1/2)": [65, 65, 72, 72, 85, 85, 113, 113, 126, 126, 154, 154, 164, 164, 172, 172, 180, 180, 197, 197, 206, 206, 233, 233, 236, 236, 248, 248, 251, 251, 271, 271, 294, 294, 311, 311, 316, 316, 342, 342, 398, 398, 416, 416, 439, 439, 476, 476, 485, 485, 514, 514, 576, 576, 589, 589, 683, 683, 759, 759], "q = (1/2, 1/2, 0)": [66, 78, 80, 82, 93, 97, 111, 119, 123, 124, 129, 139, 154, 155, 162, 170, 171, 176, 184, 191, 203, 204, 218, 218, 229, 230, 241, 244, 264, 274, 294, 294, 298, 309, 320, 324, 339, 351, 355, 356, 381, 382, 394, 402, 435, 450, 462, 470, 511, 517, 530, 541, 545, 550, 577, 587, 675, 676, 756, 756], "q = (1/2, 0, 0)": [68, 69, 72, 82, 89, 91, 119, 123, 123, 131, 132, 144, 154, 161, 163, 168, 181, 185, 193, 196, 205, 208, 213, 228, 229, 236, 245, 251, 256, 259, 264, 281, 287, 299, 303, 304, 305, 329, 349, 360, 381, 382, 412, 415, 432, 436, 479, 488, 498, 499, 516, 523, 565, 577, 583, 594, 674, 687, 759, 761], "q = (1/2, 0, 1/2)": [69, 69, 75, 75, 96, 96, 114, 114, 129, 129, 140, 140, 157, 157, 168, 168, 176, 176, 190, 190, 215, 215, 220, 220, 224, 224, 238, 238, 259, 259, 286, 286, 288, 288, 306, 306, 339, 339, 359, 359, 384, 384, 406, 406, 443, 443, 472, 472, 508, 508, 544, 544, 560, 560, 573, 573, 675, 675, 759, 759]}, "dispersion_cm-1": {"(ζ, 0, 0)": {"ζ = 0": [0, 0, 0, 76, 83, 103, 126, 129, 136, 136, 143, 144, 156, 157, 158, 169, 180, 190, 199, 206, 219, 219, 220, 223, 230, 231, 233, 249, 253, 259, 280, 283, 284, 290, 301, 306, 314, 330, 358, 384, 387, 409, 423, 427, 430, 445, 465, 480, 518, 525, 528, 541, 545, 548, 557, 566, 673, 678, 750, 765], "ζ = 1/4*": [51, 53, 72, 79, 97, 99, 116, 124, 127, 131, 142, 145, 150, 152, 160, 167, 174, 182, 197, 199, 206, 216, 219, 225, 234, 240, 242, 247, 251, 267, 274, 284, 286, 291, 299, 303, 326, 338, 355, 362, 382, 393, 412, 415, 440, 446, 473, 478, 505, 516, 526, 527, 555, 562, 570, 574, 681, 682, 753, 763], "ζ = 1/2": [68, 69, 72, 82, 89, 91, 119, 123, 123, 131, 132, 144, 154, 161, 163, 168, 181, 185, 193, 196, 205, 208, 213, 228, 229, 236, 245, 251, 256, 259, 264, 281, 287, 299, 303, 304, 305, 329, 349, 360, 381, 382, 412, 415, 432, 436, 479, 488, 498, 499, 516, 523, 565, 577, 583, 594, 674, 687, 759, 761]}, "(0, ζ, 0)": {"ζ = 0": [0, 0, 0, 76, 83, 103, 125, 130, 135, 136, 141, 145, 151, 156, 160, 161, 181, 194, 200, 209, 210, 220, 220, 223, 225, 230, 244, 249, 253, 261, 263, 284, 286, 299, 306, 311, 328, 333, 358, 370, 387, 410, 424, 425, 430, 431, 452, 482, 517, 527, 540, 544, 545, 551, 564, 565, 656, 682, 751, 765], "ζ = 1/4*": [39, 47, 69, 77, 87, 101, 116, 128, 134, 138, 140, 143, 148, 152, 155, 167, 179, 187, 194, 200, 210, 218, 222, 225, 231, 239, 240, 246, 257, 263, 266, 282, 297, 303, 306, 313, 330, 337, 344, 365, 390, 401, 408, 422, 436, 446, 456, 478, 518, 519, 526, 535, 546, 551, 576, 580, 661, 685, 753, 763], "ζ = 1/2": [64, 71, 73, 80, 92, 104, 107, 124, 127, 138, 139, 144, 150, 155, 163, 167, 173, 178, 190, 200, 206, 216, 224, 224, 238, 241, 243, 247, 253, 259, 273, 275, 304, 312, 314, 317, 317, 334, 353, 354, 394, 395, 399, 414, 443, 452, 463, 472, 509, 516, 527, 529, 546, 552, 583, 587, 665, 690, 757, 758]}, "(0, 0, ζ)": {"ζ = 0": [0, 0, 0, 76, 83, 103, 128, 129, 136, 137, 144, 147, 154, 157, 159, 169, 180, 190, 199, 206, 210, 219, 223, 223, 230, 233, 247, 249, 253, 259, 271, 280, 285, 290, 306, 314, 318, 333, 358, 384, 387, 409, 423, 424, 430, 445, 447, 480, 517, 525, 528, 541, 544, 545, 561, 566, 678, 678, 750, 765], "ζ = 1/4*": [32, 36, 63, 72, 80, 106, 122, 123, 128, 139, 145, 147, 152, 156, 166, 179, 179, 187, 195, 204, 206, 212, 219, 225, 230, 238, 243, 253, 254, 263, 268, 282, 283, 294, 303, 311, 320, 335, 355, 367, 397, 402, 423, 429, 431, 444, 456, 478, 518, 524, 529, 537, 545, 547, 562, 566, 681, 682, 753, 764], "ζ = 1/2": [58, 58, 65, 65, 104, 104, 119, 119, 130, 130, 144, 144, 151, 151, 173, 173, 190, 190, 196, 196, 208, 208, 215, 215, 237, 237, 246, 246, 264, 264, 273, 273, 292, 292, 302, 302, 335, 335, 350, 350, 399, 399, 427, 427, 439, 439, 469, 469, 521, 521, 532, 532, 546, 546, 564, 564, 685, 685, 760, 760]}}, "density_of_states": {"bin_width_cm-1": 40, "percent_of_modes": [0, 6, 6, 11, 9, 10, 8, 8, 6, 4, 4, 5, 4, 6, 4, 0, 2, 1, 2, 1]}, "mean_frequency_cm-1": 313, "mean_frequency_by_element_cm-1": {"Ca": 196, "La": 130, "Fe": 207, "Ta": 179, "O": 402}, "debye_temperature_of_the_mean_frequency_K": 600, "widest_gap_cm-1": 62, "branch_groups": [{"branches": 56, "range_cm-1": [0, 594], "kinetic_energy_percent": {"O": 57, "Ca": 11, "Fe": 11, "La": 11, "Ta": 11}}, {"branches": 2, "range_cm-1": [656, 690], "kinetic_energy_percent": {"O": 94}}, {"branches": 2, "range_cm-1": [750, 765], "kinetic_energy_percent": {"O": 99}}], "zero_point_energy_meV_per_atom": 58.1, "vibrational_free_energy_meV_per_atom": {"50 K": 58, "100 K": 56, "200 K": 45, "298 K": 26, "600 K": -69, "1000 K": -253}, "vibrational_entropy_J_per_K_mol_atoms": {"50 K": 1.5, "100 K": 5.8, "200 K": 14.8, "298 K": 22.1, "600 K": 37.6, "1000 K": 49.9}, "isochoric_heat_capacity_J_per_K_mol_atoms": {"50 K": 3.4, "100 K": 9.2, "200 K": 16.7, "298 K": 20.2, "600 K": 23.5, "1000 K": 24.4}, "isochoric_specific_heat_at_298_K_J_per_g_K": 0.394, "mean_on_site_force_constant_N_per_m": {"Ca": 106, "La": 188, "Fe": 156, "Ta": 498, "O": 180}, "rms_displacement_along_one_axis_at_298_K_Å": {"Ca": 0.09, "La": 0.078, "Fe": 0.072, "Ta": 0.061, "O": 0.087}, "rms_displacement_along_one_axis_at_0_K_Å": {"Ca": 0.05, "La": 0.034, "Fe": 0.041, "Ta": 0.027, "O": 0.058}, "rms_displacement_by_axis_at_298_K_Å": {"Ca": {"a": 0.088, "b": 0.085, "c": 0.094}, "La": {"a": 0.079, "b": 0.079, "c": 0.078}, "Fe": {"a": 0.073, "b": 0.072, "c": 0.072}, "Ta": {"a": 0.062, "b": 0.062, "c": 0.062}, "O": {"a": 0.086, "b": 0.088, "c": 0.088}}}, "ground_state": {"method": "r²SCAN+U", "program": "dft", "energy_above_hull_meV_per_atom": 0, "magnetic_order": "antiferromagnetic"}, "notes_on_the_results": {"notes": ["The optical frequencies at Γ are without the shift of the longitudinal modes, which takes none above the highest.", "The zone's boundary is listed only where a wave doubles the cell. The softest mode there has 39% of its kinetic energy on Ta, 35% on La and 15% on O, and moves the atoms mostly along a.", "The forces are those of its calculated antiferromagnetic order at 0 K.", "The remaining notes are on the crystal's structure and ground state.", "The lowest calculated mixture of competing phases rests on the fitted energy of Fe, with which that metal's compounds are usually off by 0.1 eV for each of its atoms, and seldom by over 0.3. Alloys and other metal-rich compounds of Fe are left out in r²SCAN+U, and one of them might lower the mixture."]}, "run_times": {"this_property": ["r²SCAN+U single point, 271 runs (spin-polarised): from 24 s (40 atoms, 32 k-points) to 7.4 min (80 atoms, 16 k-points) on 16 vCPUs, summing to 9.0 h.", "PBEsol+U single point, 3 runs (40 atoms, spin-polarised): from 49 s (16 k-points) to 7.4 min (80 k-points) on 4 vCPUs (Intel Xeon), summing to 9.1 min.", "PBEsol+U search for the lowest filling of the orbitals (40 atoms, 9 k-points, spin-polarised, light settings): 3.7 min on 4 vCPUs (AMD EPYC 9R45).", "PBEsol+U relaxation (40 atoms, 16 k-points, spin-polarised, 6 steps): 69 s on 4 vCPUs (AMD EPYC).", "PBEsol+U single point with band energies, 2 runs (40 atoms, 80 k-points, spin-polarised): 2.3 min (bands at 10 k-points) and 5.9 min (bands at 62 k-points) on 4 vCPUs (AMD EPYC 9R45).", "PBEsol+U single point with band energies (40 atoms, 80 k-points, bands at 49 k-points, spin-polarised): 2.4 min on 16 vCPUs (Intel Xeon).", "PBEsol+U DFPT permittivity and Born charges with their ground state (40 atoms, 32 k-points, further k-points of its own for the field's response, spin-polarised): 14 min on 16 vCPUs (Intel Xeon).", "phonopy, phonon spectrum and thermal properties from given force constants (20 atoms): 16 s on 4 vCPUs (Intel Xeon).", "phonopy, phonon density of states from given force constants (20 atoms): 5 s on 4 vCPUs (Intel Xeon).", "phonopy, phonon dispersion from given force constants (20 atoms): 3 s on 4 vCPUs (Intel Xeon).", "Together these used 150 vCPU-hours."]}}